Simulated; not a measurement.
{"formula": "Hg4Te3Se", "space_group": "Pmn2_1", "property": "surface energy and work function", "of": {"face": "(0 1 0)", "termination": "Hg2Te2, with HgTeSe at 1.27 Å beneath it as cut"}, "method": {"name": "r²SCAN+rVV10 on a slab", "program": "dft", "known_error": "In our r²SCAN tests, work functions were 0.2 eV too low on average and up to 0.7 (37 faces of 16 crystals), and five elements' mean surface energies within 21% of measurement; compounds' are untested."}, "notes": ["The surface stress is rough: in our test on one face of a metal, it went from 0.8 to 1.9 N/m with the mesh and the thickness.", "The cut breaks 5.9 Hg–Te (2.81 Å) bonds per nm², for the two new faces together.", "The slab is bare and stoichiometric. A learned potential (PET-OMat) chose its cut and starting positions, from which r²SCAN+rVV10 relaxed it. A reconstruction may have been missed, and no other thickness was tried.", "The values leave out spin–orbit coupling."], "caution": "Some of these results are doubtful; see the notes after them.", "values": {"surface_energy_J_per_m2": 0.23, "work_function_eV": null, "tensile_surface_stress_averaged_over_directions_N_per_m": 0.4, "outer_atoms_move_out_from_slab_middle_A": {"Hg": -0.69, "Te": 0.28}}, "structure": {"cell": {"a": 9.084, "b": 7.853, "c": 7.461}, "sites": [["Hg", "2a", 0, 0.1489, 0], ["Hg", "2a", 0, 0.8268, 0.4817], ["Hg", "4b", 0.2422, 0.6688, 0.006], ["Te", "2a", 0, 0.1616, 0.6225], ["Te", "4b", 0.2481, 0.3293, 0.1262], ["Se", "2a", 0, 0.8292, 0.1235]], "relaxed_in": "r²SCAN+rVV10", "starting_structure": "a calculated one from the Alexandria database", "slab": {"atoms": 32, "thickness_A": 15.7, "surface_cell": {"a": 7.46, "b": 9.08, "gamma": 90.0}}}, "ground_state": {"method": "r²SCAN+rVV10", "program": "dft", "energy_above_hull_meV_per_atom": 16, "magnetic_order": "none"}, "notes_on_the_results": {"notes": ["The crystal has next to no gap, but the slab has one of 0.36 eV, and its Fermi level is taken at the middle of that. So its levels are unreliable, and aren't given as values.", "The atoms of so soft a crystal can stay where the learned potential left them, with forces under the limit, so the outer atoms' moves are unsure.", "Another cut of this face gives 0.23 J/m².", "The remaining notes are on the crystal's structure and ground state.", "The ground state's bands, in r²SCAN+rVV10, touch or overlap only slightly, and that functional can close a real gap."]}, "run_times": {"this_property": ["The learned potential PET-OMat, first guess at the structure, which DFT may not use (16 atoms): 8 s on 4 vCPUs (AMD EPYC).", "The learned potential PET-OMat, screening and relaxations of candidate slabs, 3 runs (at most 112 atoms): from 82 s (1 face) to 8.9 min (13 faces) on 16 vCPUs (AMD EPYC), summing to 12 min.", "r²SCAN+rVV10 relaxation in a fixed cell, 5 runs (32 atoms, cell with vacuum, 6 steps): from 54 s (15 k-points) to 2.6 min (25 k-points) on 16 vCPUs (AMD EPYC), summing to 7.4 min.", "r²SCAN+rVV10 single point, 8 runs: from 48 s (16 atoms, 432 k-points) to 1.9 min (32 atoms, 40 k-points, cell with vacuum) on 16 vCPUs (AMD EPYC), summing to 10 min.", "r²SCAN+rVV10 single point with band energies, 5 runs (32 atoms, cell with vacuum): from 90 s (48 k-points, bands at 14 k-points) to 2.0 min (56 k-points, bands at 20 k-points) on 16 vCPUs (AMD EPYC), summing to 8.3 min.", "Together these used 10 vCPU-hours.", "These runs were for 5 cuts of its faces together."]}}